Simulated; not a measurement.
{"formula": "Sc3CS2", "space_group": "Immm", "property": "electric field gradients and quadrupole couplings", "method": {"name": "r²SCAN", "program": "dft", "known_error": "In our tests on 74 crystals, 83 quadrupole couplings of various elements lay typically 10% from the measured ones, and within 25% four times in five, though small ones can be far off."}, "notes": ["The gradients are for atoms at rest. Vzz is the tensor's principal value of largest size. A coupling is the size of eQVzz/h, for the isotope's tabulated quadrupole moment Q (Stone, IAEA, INDC(NDS)-0833, 2021). A site's number counts its element's sites in the structure's order."], "caution": "Some of these results are doubtful; see the notes after them.", "values": {"sites": {"Sc1": {"Vzz_1e21_V_per_m2": -2.75, "asymmetry": 0.2, "Vzz_axis": "along b (towards a neighbouring C)", "isotope": "45Sc", "quadrupole_coupling_size_MHz": 14.6, "highest_NQR_line_MHz": 3.13}, "Sc2": {"Vzz_1e21_V_per_m2": 1.48, "asymmetry": 0.92, "Vzz_axis": "along b (towards a neighbouring S)", "isotope": "45Sc", "quadrupole_coupling_size_MHz": 7.9, "highest_NQR_line_MHz": 1.54}, "C": {"Vzz_1e21_V_per_m2": 1.45, "asymmetry": 0.15}, "S": {"Vzz_1e21_V_per_m2": 1.6, "asymmetry": 0.35, "isotope": "33S", "quadrupole_coupling_size_MHz": 2.68, "highest_NQR_line_MHz": 1.37}}}, "structure": {"cell": {"a": 3.489, "b": 5.043, "c": 10.974}, "sites": [["Sc", "2a", 0, 0, 0], ["Sc", "4i", 0, 0, 0.3621], ["C", "2d", 0.5, 0, 0.5], ["S", "4j", 0.5, 0, 0.1725]], "relaxed_in": "r²SCAN", "starting_structure": "a calculated one from the Open Quantum Materials Database"}, "ground_state": {"method": "r²SCAN", "program": "dft", "energy_above_hull_meV_per_atom": 36, "magnetic_order": "none"}, "notes_on_the_results": {"notes": ["At C and S, a coarser mesh of k-points may change the gradient by up to a quarter, or by 0.04 × 10²¹ V/m² where it is small.", "Where the asymmetry is near 1, Vzz's sign and axis say little.", "The remaining notes are on the crystal's structure and ground state.", "The crystal lies 36 meV per atom above another structure of this formula, one built by analogy with a form of Sc₆C₂OS₃, in space group C2/m."]}, "run_times": {"this_property": ["r²SCAN single point with electric field gradients (6 atoms, 4,096 k-points): 14 s on 16 vCPUs (AMD EPYC).", "r²SCAN single point with electric field gradients (6 atoms, 1,944 k-points): 21 s on 4 vCPUs (AMD EPYC).", "Together these used 5.1 vCPU-minutes."]}}